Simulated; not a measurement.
{"pair": "Cl–Mn", "atomic_numbers": [17, 25], "series": ["Short-range repulsion between Cl and another atom", "Short-range repulsion between Mn and another atom"], "about": "The energy of two neutral atoms as they're pushed together, over that of the separate atoms in the same method. It sets how an ion scatters and slows in plasma etching, sputtering and implantation. Each value is that of the lowest electronic state found with the nuclei at rest. A real collision can be too fast to stay in that state, and can eject electrons, and in a solid the neighbours change the last few eV.", "method": "All-electron calculations in PySCF, spin-unrestricted, with scalar relativity (spin-free X2C), Gaussian nuclei, density fitting and no spin–orbit coupling. The basis is Dyall's uncontracted all-electron triple-zeta one, to which we added even-tempered diffuse functions, and d and f functions in its gaps. It has no counterpoise correction. Of the functionals, r²SCAN is the main one, and only ωB97M-V has a term for dispersion.", "search": "At each distance r²SCAN searched the spins and the numbers of filled σ, π, δ and φ orbitals, in the like double-zeta basis, with real orbitals and the symmetry C2v. It moved one electron at a time, tried the neighbouring distances' configurations and orbitals, and tried opposite spins on the two atoms. The other methods ranked up to twelve of its configurations within 2 eV of its lowest, in that basis. Its own lowest few and each of theirs were then run in the triple-zeta basis, where each method gives its lowest. They all start from r²SCAN's orbitals, so they can miss a state that it puts higher or lacks, as where Hartree–Fock would part the two spins further, or slide into another of the same symmetry. No solution's stability was tested, so one may be a saddle point, and too high. For each free atom, up to eight within 2 eV were run in every method. A d-block atom was also run from every high-spin filling of its s and d orbitals, and of their hybrids. Under about 100 eV, Hartree–Fock then made a like search of its own for the pair, and gives the lower of its two results. MP2 and CCSD(T) weren't run on that search's states.", "correlated_methods": "CCSD(T) is unrestricted MP2 in the triple-zeta basis, plus the difference between CCSD(T) and MP2 in the double-zeta one, without its highest empty orbitals. For the pair it's the lowest over the configurations that are lowest in r²SCAN, ωB97M-V or MP2. A run with an amplitude over 0.6 has broken down, and isn't counted, for the pair or for an atom. CCSD(T) also needs the same Hartree–Fock determinant in both bases. So under 100 eV it isn't given where a jump in the difference between their MP2 correlation energies suggests otherwise, as at about 0.2% of points. MP2 and CCSD(T) correlate the outer 30 of the 42 electrons, and are given only at distances where a gap still lies between those and the rest. In MP2 tests of four heavy pairs that freeze shallow shells, that raised the repulsion by up to 4% at 20 to 110 eV, and by up to 16% at a few eV.", "formulas": "ZBL, Kr–C and Molière aren't calculations of this pair. They're the general screened Coulomb formulas that simulators of sputtering and implantation use, with the last two on Firsov's screening length, as in SDTrimSP's manual (Mutzke et al., report IPP 2019-02).", "numerical_checks": "A sample of 89 pairs was searched again, about twice as widely. Atoms with open d shells are the hardest to search, and there is one such atom in 39 of those pairs, and two in 14. Of the sample's 1845 distances, the second search was over 0.05 eV lower at 5 (at worst by 0.08 eV, for Mg–La at 2.2 Å, or 4% of its energy of 2.11 eV), and the first at 4 (at worst by 0.12 eV, for Br–Zr at 2 Å, or 7.1% of its energy of -1.67 eV). At 24 test geometries of 12 pairs, a much finer grid, exact integrals on the same density, and dropping fewer nearly dependent functions each moved r²SCAN's repulsion by at most 0.004 eV, and at most 0.7%.", "lab_check": "This sort of pair hasn't been checked against measurements, which we have only for pairs of noble gases. Pairs of noble gases missed our check against 26 curves of 14 pairs, which were fitted to the scattering of fast beams between 1954 and 1974, and mostly come from one review (Leonas, Sov. Phys. Usp. 15, 266 (1973)). At the middles of those curves, from 0.4 to 78 eV, r²SCAN's closest approach is off by a mean 5.4% (the mark was 5%, the signed mean is +3.7% and the worst 13%), CCSD(T)'s by 5.4% and the ZBL formula's by 9.7%. In its changes between pairs, of a mean 0.61 Å, r²SCAN is off by 21% (the mark was a third), with the right sign in 219 of the 222 over 0.1 Å.", "doubts": ["Some of these results are doubtful; see the notes after them."], "free_atoms_in_r²SCAN": {"Cl": {"spin": 1, "highest_filled_level_eV": -8.44}, "Mn": {"spin": 5, "highest_filled_level_eV": -4.55}}, "energies_eV": [{"distance_Å": 0.2, "r²SCAN": 8144.0, "LDA": 8125.9, "PBE0": 8140.3, "ωB97M-V": 8144.9, "Hartree–Fock": 8150.8, "MP2": 8144.3, "CCSD(T)": 8145.3, "ZBL": 8033.7, "Kr–C": 8192.2, "Molière": 7920.4}, {"distance_Å": 0.25, "r²SCAN": 5157.1, "LDA": 5142.4, "PBE0": 5154.9, "ωB97M-V": 5158.7, "Hartree–Fock": 5166.0, "MP2": 5159.9, "CCSD(T)": 5160.9, "ZBL": 5003.0, "Kr–C": 5170.8, "Molière": 5081.3}, {"distance_Å": 0.3, "r²SCAN": 3376.2, "LDA": 3364.3, "PBE0": 3374.3, "ωB97M-V": 3377.4, "Hartree–Fock": 3382.1, "MP2": 3376.8, "CCSD(T)": 3377.8, "ZBL": 3294.2, "Kr–C": 3452.1, "Molière": 3477.9}, {"distance_Å": 0.35, "r²SCAN": 2296.5, "LDA": 2286.0, "PBE0": 2295.6, "ωB97M-V": 2298.0, "Hartree–Fock": 2304.8, "MP2": 2297.5, "CCSD(T)": 2298.9, "ZBL": 2260.3, "Kr–C": 2397.6, "Molière": 2492.2}, {"distance_Å": 0.4, "r²SCAN": 1606.1, "LDA": 1596.3, "PBE0": 1605.3, "ωB97M-V": 1607.6, "Hartree–Fock": 1614.4, "MP2": 1606.9, "CCSD(T)": 1608.6, "ZBL": 1601.7, "Kr–C": 1715.5, "Molière": 1846.1}, {"distance_Å": 0.45, "r²SCAN": 1151.7, "LDA": 1142.7, "PBE0": 1151.0, "ωB97M-V": 1152.9, "Hartree–Fock": 1160.2, "MP2": 1151.8, "CCSD(T)": 1153.8, "ZBL": 1164.9, "Kr–C": 1256.8, "Molière": 1401.5}, {"distance_Å": 0.5, "r²SCAN": 850.1, "LDA": 842.2, "PBE0": 849.5, "ωB97M-V": 851.2, "Hartree–Fock": 857.8, "MP2": 850.2, "CCSD(T)": 852.0, "ZBL": 865.5, "Kr–C": 938.8, "Molière": 1083.7}, {"distance_Å": 0.6, "r²SCAN": 496.6, "LDA": 490.8, "PBE0": 496.4, "ωB97M-V": 497.5, "Hartree–Fock": 503.5, "MP2": 496.6, "CCSD(T)": 498.2, "ZBL": 502.8, "Kr–C": 549.0, "Molière": 673.9}, {"distance_Å": 0.7, "r²SCAN": 291.6, "LDA": 286.8, "PBE0": 291.8, "ωB97M-V": 292.8, "Hartree–Fock": 299.1, "MP2": 291.4, "CCSD(T)": 293.3, "ZBL": 307.6, "Kr–C": 337.3, "Molière": 434.2}, {"distance_Å": 0.8, "r²SCAN": 167.6, "LDA": 163.2, "PBE0": 168.2, "ωB97M-V": 169.0, "Hartree–Fock": 176.8, "MP2": 166.4, "CCSD(T)": 169.3, "ZBL": 195.5, "Kr–C": 215.3, "Molière": 286.5}, {"distance_Å": 0.9, "r²SCAN": 100.7, "LDA": 96.6, "PBE0": 101.4, "ωB97M-V": 102.1, "Hartree–Fock": 110.3, "MP2": 98.94, "CCSD(T)": 102.3, "ZBL": 128.0, "Kr–C": 141.6, "Molière": 192.4}, {"distance_Å": 1.0, "r²SCAN": 64.42, "LDA": 60.95, "PBE0": 65.07, "ωB97M-V": 65.77, "Hartree–Fock": 72.36, "MP2": 62.8, "CCSD(T)": 66.04, "ZBL": 85.87, "Kr–C": 95.29, "Molière": 130.8}, {"distance_Å": 1.1, "r²SCAN": 41.69, "LDA": 38.84, "PBE0": 42.26, "ωB97M-V": 42.86, "Hartree–Fock": 48.53, "MP2": 41.21, "CCSD(T)": 43.25, "ZBL": 58.75, "Kr–C": 65.32, "Molière": 89.92}, {"distance_Å": 1.2, "r²SCAN": 26.42, "LDA": 23.75, "PBE0": 26.75, "ωB97M-V": 27.23, "Hartree–Fock": 32.6, "MP2": 26.5, "CCSD(T)": 27.6, "ZBL": 40.9, "Kr–C": 45.44, "Molière": 62.32}, {"distance_Å": 1.3, "r²SCAN": 16.04, "LDA": 13.67, "PBE0": 16.43, "ωB97M-V": 16.84, "Hartree–Fock": 21.92, "MP2": 16.18, "CCSD(T)": 17.23, "ZBL": 28.91, "Kr–C": 31.98, "Molière": 43.49}, {"distance_Å": 1.4, "r²SCAN": 9.049, "LDA": 6.948, "PBE0": 9.459, "ωB97M-V": 9.791, "Hartree–Fock": 14.5, "MP2": 9.234, "CCSD(T)": 10.17, "ZBL": 20.73, "Kr–C": 22.71, "Molière": 30.54}, {"distance_Å": 1.5, "r²SCAN": 4.346, "LDA": 2.495, "PBE0": 4.755, "ωB97M-V": 5.007, "Hartree–Fock": 9.094, "MP2": 5.301, "CCSD(T)": 5.462, "ZBL": 15.05, "Kr–C": 16.26, "Molière": 21.55}, {"distance_Å": 1.6, "r²SCAN": 1.237, "LDA": -0.392, "PBE0": 1.629, "ωB97M-V": 1.803, "Hartree–Fock": 4.798, "MP2": 2.416, "CCSD(T)": 2.321, "ZBL": 11.06, "Kr–C": 11.71, "Molière": 15.27}, {"distance_Å": 1.8, "r²SCAN": -2.156, "LDA": -3.262, "PBE0": -1.731, "ωB97M-V": -1.644, "Hartree–Fock": -0.205, "MP2": -1.581, "CCSD(T)": -1.236, "ZBL": 6.174, "Kr–C": 6.164, "Molière": 7.762}, {"distance_Å": 2.0, "r²SCAN": -3.742, "LDA": -4.113, "PBE0": -3.363, "ωB97M-V": -2.942, "Hartree–Fock": -2.355, "MP2": -3.264, "CCSD(T)": -2.939, "ZBL": 3.579, "Kr–C": 3.294, "Molière": 3.994}], "closest_approach": {"about": "The turning point of a head-on collision with that energy in the centre-of-mass frame, by interpolating each method's energies.", "values": [{"energy_eV": 1, "distance_Å": {"r²SCAN": 1.61, "LDA": 1.546, "PBE0": 1.627, "ωB97M-V": 1.634, "Hartree–Fock": 1.734, "MP2": 1.657, "CCSD(T)": 1.658, "ZBL": 2.517, "Kr–C": 2.39, "Molière": 2.426}, "formulas'_errors_in_%_of_r²SCAN's_distance": {"ZBL": 56.3, "Kr–C": 48.5, "Molière": 50.7}, "of_the_methods_but_Hartree–Fock": {"spread_in_%_of_r²SCAN's_distance": 7.0, "against_ZBL": "all stop the atoms closer together"}}, {"energy_eV": 3, "distance_Å": {"r²SCAN": 1.538, "LDA": 1.486, "PBE0": 1.551, "ωB97M-V": 1.557, "Hartree–Fock": 1.655, "MP2": 1.578, "CCSD(T)": 1.575, "ZBL": 2.067, "Kr–C": 2.03, "Molière": 2.087}, "formulas'_errors_in_%_of_r²SCAN's_distance": {"ZBL": 34.4, "Kr–C": 32.0, "Molière": 35.7}, "of_the_methods_but_Hartree–Fock": {"spread_in_%_of_r²SCAN's_distance": 6.0, "against_ZBL": "all stop the atoms closer together"}}, {"energy_eV": 10, "distance_Å": {"r²SCAN": 1.384, "LDA": 1.349, "PBE0": 1.391, "ωB97M-V": 1.396, "Hartree–Fock": 1.481, "MP2": 1.386, "CCSD(T)": 1.403, "ZBL": 1.634, "Kr–C": 1.649, "Molière": 1.725}, "formulas'_errors_in_%_of_r²SCAN's_distance": {"ZBL": 18.1, "Kr–C": 19.1, "Molière": 24.6}, "of_the_methods_but_Hartree–Fock": {"spread_in_%_of_r²SCAN's_distance": 3.9, "against_ZBL": "all stop the atoms closer together"}}, {"energy_eV": 30, "distance_Å": {"r²SCAN": 1.173, "LDA": 1.154, "PBE0": 1.175, "ωB97M-V": 1.179, "Hartree–Fock": 1.221, "MP2": 1.173, "CCSD(T)": 1.182, "ZBL": 1.289, "Kr–C": 1.318, "Molière": 1.405}, "formulas'_errors_in_%_of_r²SCAN's_distance": {"ZBL": 9.9, "Kr–C": 12.4, "Molière": 19.8}, "of_the_methods_but_Hartree–Fock": {"spread_in_%_of_r²SCAN's_distance": 2.4, "against_ZBL": "all stop the atoms closer together"}}, {"energy_eV": 100, "distance_Å": {"r²SCAN": 0.902, "LDA": 0.893, "PBE0": 0.903, "ωB97M-V": 0.904, "Hartree–Fock": 0.922, "MP2": 0.898, "CCSD(T)": 0.905, "ZBL": 0.961, "Kr–C": 0.988, "Molière": 1.071}, "formulas'_errors_in_%_of_r²SCAN's_distance": {"ZBL": 6.6, "Kr–C": 9.5, "Molière": 18.8}, "of_the_methods_but_Hartree–Fock": {"spread_in_%_of_r²SCAN's_distance": 1.3, "against_ZBL": "all stop the atoms closer together"}}, {"energy_eV": 300, "distance_Å": {"r²SCAN": 0.695, "LDA": 0.692, "PBE0": 0.695, "ωB97M-V": 0.695, "Hartree–Fock": 0.699, "MP2": 0.695, "CCSD(T)": 0.696, "ZBL": 0.705, "Kr–C": 0.725, "Molière": 0.789}, "formulas'_errors_in_%_of_r²SCAN's_distance": {"ZBL": 1.5, "Kr–C": 4.4, "Molière": 13.5}, "of_the_methods_but_Hartree–Fock": {"spread_in_%_of_r²SCAN's_distance": 0.6, "against_ZBL": "all stop the atoms closer together"}}, {"energy_eV": 1000, "distance_Å": {"r²SCAN": 0.4727, "LDA": 0.4713, "PBE0": 0.4726, "ωB97M-V": 0.4729, "Hartree–Fock": 0.4741, "MP2": 0.4727, "CCSD(T)": 0.4731, "ZBL": 0.4753, "Kr–C": 0.4889, "Molière": 0.516}, "formulas'_errors_in_%_of_r²SCAN's_distance": {"ZBL": 0.5, "Kr–C": 3.4, "Molière": 9.2}, "of_the_methods_but_Hartree–Fock": {"spread_in_%_of_r²SCAN's_distance": 0.4, "against_ZBL": "all stop the atoms closer together"}}, {"energy_eV": 3000, "distance_Å": {"r²SCAN": 0.3149, "LDA": 0.3144, "PBE0": 0.3148, "ωB97M-V": 0.3149, "Hartree–Fock": 0.3152, "MP2": 0.3149, "CCSD(T)": 0.315, "ZBL": 0.312, "Kr–C": 0.3187, "Molière": 0.3215}, "formulas'_errors_in_%_of_r²SCAN's_distance": {"ZBL": -0.9, "Kr–C": 1.2, "Molière": 2.1}, "of_the_methods_but_Hartree–Fock": {"spread_in_%_of_r²SCAN's_distance": 0.2, "against_ZBL": "all stop the atoms farther apart"}}]}, "momentum_transfer_cross_section": {"about": "The classical scattering integral of 1 − cos θ over the impact area, at that energy in the centre-of-mass frame, by our own quadrature. A calculated curve counts only where it's positive, so the pair's attraction is left out. The nuclear stopping is the energy that the moving atom loses to one at rest, integrated over the impact area, and so is that area times half its loss in a head-on collision. It's for the elements' mean masses, and leaves out electronic stopping.", "values": [{"energy_eV": 100, "area_Å²": {"r²SCAN": 3.07, "LDA": 3.0, "PBE0": 3.08, "ωB97M-V": 3.1, "Hartree–Fock": 3.25, "MP2": 3.04, "CCSD(T)": 3.1, "ZBL": 3.49, "Kr–C": 3.69, "Molière": 4.29}, "formulas'_errors_in_%_of_r²SCAN's_area": {"ZBL": 13.6, "Kr–C": 20.0, "Molière": 39.8}, "nuclear_stopping": {"Cl on Mn": {"energy_in_the_laboratory_eV": 165, "eV_Å²": {"r²SCAN": 241.0, "ZBL": 274.0}}, "Mn on Cl": {"energy_in_the_laboratory_eV": 255, "eV_Å²": {"r²SCAN": 373.0, "ZBL": 424.0}}}}, {"energy_eV": 300, "area_Å²": {"r²SCAN": 1.82, "LDA": 1.8, "PBE0": 1.82, "ωB97M-V": 1.83, "Hartree–Fock": 1.86, "MP2": 1.81, "CCSD(T)": 1.83, "ZBL": 1.95, "Kr–C": 2.06, "Molière": 2.45}, "formulas'_errors_in_%_of_r²SCAN's_area": {"ZBL": 6.9, "Kr–C": 13.2, "Molière": 34.3}, "nuclear_stopping": {"Cl on Mn": {"energy_in_the_laboratory_eV": 494, "eV_Å²": {"r²SCAN": 429.0, "ZBL": 459.0}}, "Mn on Cl": {"energy_in_the_laboratory_eV": 765, "eV_Å²": {"r²SCAN": 665.0, "ZBL": 711.0}}}}, {"energy_eV": 1000, "area_Å²": {"r²SCAN": 0.922, "LDA": 0.917, "PBE0": 0.922, "ωB97M-V": 0.923, "Hartree–Fock": 0.928, "MP2": 0.922, "CCSD(T)": 0.924, "ZBL": 0.929, "Kr–C": 0.985, "Molière": 1.14}, "formulas'_errors_in_%_of_r²SCAN's_area": {"ZBL": 0.8, "Kr–C": 6.7, "Molière": 23.1}, "nuclear_stopping": {"Cl on Mn": {"energy_in_the_laboratory_eV": 1645, "eV_Å²": {"r²SCAN": 723.0, "ZBL": 729.0}}, "Mn on Cl": {"energy_in_the_laboratory_eV": 2550, "eV_Å²": {"r²SCAN": 1120.0, "ZBL": 1130.0}}}}, {"energy_eV": 3000, "area_Å²": {"r²SCAN": 0.428, "LDA": 0.426, "PBE0": 0.428, "ωB97M-V": 0.428, "Hartree–Fock": 0.429, "MP2": 0.428, "CCSD(T)": 0.428, "ZBL": 0.424, "Kr–C": 0.447, "Molière": 0.477}, "formulas'_errors_in_%_of_r²SCAN's_area": {"ZBL": -0.9, "Kr–C": 4.4, "Molière": 11.5}, "nuclear_stopping": {"Cl on Mn": {"energy_in_the_laboratory_eV": 4936, "eV_Å²": {"r²SCAN": 1010.0, "ZBL": 998.0}}, "Mn on Cl": {"energy_in_the_laboratory_eV": 7649, "eV_Å²": {"r²SCAN": 1560.0, "ZBL": 1550.0}}}}]}, "electronic_states": {"about": "In r²SCAN. The screening is the energy as a share of the bare nuclei's repulsion. The spin is the excess of electrons with one spin over those with the other, or 2S. Where S² is well over S(S + 1), the determinant mixes several spin states, and its spin needn't be the true ground state's. Other methods' spins are given where their lowest configuration's differs. A dipole is positive if the second atom's end is. The next configuration's energy is over the lowest's, and is given only where one that was run lies within 1 eV. It has to differ in its numbers of σ, π, δ or φ electrons, or of doubly filled orbitals.", "values": [{"distance_Å": 0.2, "screening": 0.266, "electrons": "18 σ, 20 π, 4 δ", "spin": 0, "S²": 0.0, "highest_filled_level_eV": -6.71, "dipole_D": -4.54, "starts_tried": 5}, {"distance_Å": 0.25, "screening": 0.211, "electrons": "20 σ, 18 π, 4 δ", "spin": 2, "S²": 2.01, "highest_filled_level_eV": -4.91, "dipole_D": -4.12, "starts_tried": 12}, {"distance_Å": 0.3, "screening": 0.166, "electrons": "20 σ, 18 π, 4 δ", "spin": 2, "S²": 2.01, "highest_filled_level_eV": -4.37, "dipole_D": -4.34, "starts_tried": 12}, {"distance_Å": 0.35, "screening": 0.131, "electrons": "20 σ, 18 π, 4 δ", "spin": 2, "S²": 2.01, "highest_filled_level_eV": -4.42, "dipole_D": -3.24, "starts_tried": 12}, {"distance_Å": 0.4, "screening": 0.105, "electrons": "19 σ, 19 π, 4 δ", "spin": 2, "S²": 2.0, "highest_filled_level_eV": -4.22, "dipole_D": -0.44, "spin_in_other_methods": {"MP2": 0}, "next_configuration_eV": 0.97, "starts_tried": 11}, {"distance_Å": 0.45, "screening": 0.0847, "electrons": "18 σ, 20 π, 4 δ", "spin": 0, "S²": 0.0, "highest_filled_level_eV": -4.12, "dipole_D": 4.21, "starts_tried": 8}, {"distance_Å": 0.5, "screening": 0.0695, "electrons": "18 σ, 20 π, 4 δ", "spin": 0, "S²": 0.0, "highest_filled_level_eV": -5.35, "dipole_D": 4.46, "starts_tried": 7}, {"distance_Å": 0.6, "screening": 0.0487, "electrons": "18 σ, 20 π, 4 δ", "spin": 0, "S²": 0.0, "highest_filled_level_eV": -6.01, "dipole_D": 4.08, "starts_tried": 7}, {"distance_Å": 0.7, "screening": 0.0334, "electrons": "19 σ, 19 π, 4 δ", "spin": 2, "S²": 2.01, "highest_filled_level_eV": -4.97, "dipole_D": 3.18, "next_configuration_eV": 0.57, "starts_tried": 12}, {"distance_Å": 0.8, "screening": 0.0219, "electrons": "20 σ, 18 π, 4 δ", "spin": 2, "S²": 2.01, "highest_filled_level_eV": -5.43, "dipole_D": 2.6, "starts_tried": 18}, {"distance_Å": 0.9, "screening": 0.0148, "electrons": "20 σ, 18 π, 4 δ", "spin": 2, "S²": 2.01, "highest_filled_level_eV": -4.89, "dipole_D": 1.97, "spin_in_other_methods": {"MP2": 0}, "starts_tried": 21}, {"distance_Å": 1.0, "screening": 0.0105, "electrons": "21 σ, 18 π, 3 δ", "spin": 4, "S²": 6.0, "highest_filled_level_eV": -4.76, "dipole_D": 0.15, "spin_in_other_methods": {"LDA": 2, "MP2": 2}, "next_configuration_eV": 0.4, "starts_tried": 23}, {"distance_Å": 1.1, "screening": 0.00749, "electrons": "21 σ, 18 π, 3 δ", "spin": 4, "S²": 6.0, "highest_filled_level_eV": -4.09, "dipole_D": 0.98, "next_configuration_eV": 0.44, "starts_tried": 24}, {"distance_Å": 1.2, "screening": 0.00518, "electrons": "22 σ, 18 π, 2 δ", "spin": 4, "S²": 6.02, "highest_filled_level_eV": -4.88, "dipole_D": 1.47, "next_configuration_eV": 0.55, "starts_tried": 18}, {"distance_Å": 1.3, "screening": 0.00341, "electrons": "22 σ, 18 π, 2 δ", "spin": 4, "S²": 6.02, "highest_filled_level_eV": -4.76, "dipole_D": 1.67, "next_configuration_eV": 0.95, "starts_tried": 17}, {"distance_Å": 1.4, "screening": 0.00207, "electrons": "22 σ, 18 π, 2 δ", "spin": 4, "S²": 6.02, "highest_filled_level_eV": -4.58, "dipole_D": 1.8, "starts_tried": 17}, {"distance_Å": 1.5, "screening": 0.00107, "electrons": "22 σ, 18 π, 2 δ", "spin": 4, "S²": 6.02, "highest_filled_level_eV": -4.42, "dipole_D": 1.92, "spin_in_other_methods": {"Hartree–Fock": 6}, "starts_tried": 16}, {"distance_Å": 1.6, "screening": 0.000323, "electrons": "22 σ, 18 π, 2 δ", "spin": 4, "S²": 6.05, "highest_filled_level_eV": -4.32, "dipole_D": 2.06, "spin_in_other_methods": {"Hartree–Fock": 6}, "next_configuration_eV": 0.63, "starts_tried": 16}, {"distance_Å": 1.8, "screening": -0.000634, "electrons": "22 σ, 18 π, 2 δ", "spin": 6, "S²": 12.01, "highest_filled_level_eV": -4.2, "dipole_D": 0.0, "spin_in_other_methods": {"LDA": 4, "ωB97M-V": 4}, "next_configuration_eV": 0.13, "starts_tried": 17}, {"distance_Å": 2.0, "screening": -0.00122, "electrons": "22 σ, 18 π, 2 δ", "spin": 6, "S²": 12.01, "highest_filled_level_eV": -4.72, "dipole_D": 1.23, "next_configuration_eV": 0.57, "starts_tried": 13}]}, "convergence_with_the_basis": [{"distance_Å": 0.3, "r²SCAN_eV": {"double_zeta": 3412.2, "triple_zeta": 3376.2, "quadruple_zeta": 3374.0}, "triple_over_quadruple_in_%": 0.1}, {"distance_Å": 0.7, "r²SCAN_eV": {"double_zeta": 296.3, "triple_zeta": 291.6, "quadruple_zeta": 291.2}, "triple_over_quadruple_in_%": 0.2}, {"distance_Å": 1.2, "r²SCAN_eV": {"double_zeta": 27.05, "triple_zeta": 26.42, "quadruple_zeta": 26.36}, "triple_over_quadruple_in_%": 0.2}, {"distance_Å": 1.5, "r²SCAN_eV": {"double_zeta": 4.516, "triple_zeta": 4.346, "quadruple_zeta": 4.319}, "triple_over_quadruple_in_%": 0.6}], "against_VASP": {"about": "How close VASP's PAW files can come. These are other runs than those above: r²SCAN without spin and with Fermi smearing of 0.3 eV, for the pair and its atoms, so that both codes treat spin and occupations alike. The values are free energies. VASP had its PBE-made files, a cubic box of 11 Å and the stated cutoff. Its error is against PySCF with all electrons, and includes those of its frozen cores, its overlapping spheres, its cutoff and its box, and that of PySCF's basis. The box's reached 3.5% in tests with Cs, at 3 eV. VASP's error is given as a percentage only where the all-electron repulsion is over 3 eV. A null is a run that didn't converge or finish, as VASP's may not where its spheres overlap far.", "values": [{"distance_Å": 0.8, "all_electrons_eV": 163.4, "VASP_eV": {"Cl and Mn at 400 eV": 88.02, "Cl and Mn_pv at 400 eV": 125.4, "Cl_h and Mn_sv_GW at 900 eV": 123.2}, "error_in_%": {"Cl and Mn at 400 eV": -46.1, "Cl and Mn_pv at 400 eV": -23.2, "Cl_h and Mn_sv_GW at 900 eV": -24.6}}, {"distance_Å": 0.9, "all_electrons_eV": 96.29, "VASP_eV": {"Cl and Mn at 400 eV": 60.42, "Cl and Mn_pv at 400 eV": 79.26, "Cl_h and Mn_sv_GW at 900 eV": 77.85}, "error_in_%": {"Cl and Mn at 400 eV": -37.3, "Cl and Mn_pv at 400 eV": -17.7, "Cl_h and Mn_sv_GW at 900 eV": -19.1}}, {"distance_Å": 1.0, "all_electrons_eV": 60.11, "VASP_eV": {"Cl and Mn at 400 eV": 43.58, "Cl and Mn_pv at 400 eV": 53.11, "Cl_h and Mn_sv_GW at 900 eV": 51.89}, "error_in_%": {"Cl and Mn at 400 eV": -27.5, "Cl and Mn_pv at 400 eV": -11.6, "Cl_h and Mn_sv_GW at 900 eV": -13.7}}, {"distance_Å": 1.1, "all_electrons_eV": 37.55, "VASP_eV": {"Cl and Mn at 400 eV": 31.7, "Cl and Mn_pv at 400 eV": 36.04, "Cl_h and Mn_sv_GW at 900 eV": 34.52}, "error_in_%": {"Cl and Mn at 400 eV": -15.6, "Cl and Mn_pv at 400 eV": -4.0, "Cl_h and Mn_sv_GW at 900 eV": -8.1}}, {"distance_Å": 1.2, "all_electrons_eV": 22.49, "VASP_eV": {"Cl and Mn at 400 eV": 21.5, "Cl and Mn_pv at 400 eV": 22.95, "Cl_h and Mn_sv_GW at 900 eV": 21.73}, "error_in_%": {"Cl and Mn at 400 eV": -4.4, "Cl and Mn_pv at 400 eV": 2.0, "Cl_h and Mn_sv_GW at 900 eV": -3.4}}, {"distance_Å": 1.3, "all_electrons_eV": 12.62, "VASP_eV": {"Cl and Mn at 400 eV": 13.09, "Cl and Mn_pv at 400 eV": 13.32, "Cl_h and Mn_sv_GW at 900 eV": 12.5}, "error_in_%": {"Cl and Mn at 400 eV": 3.7, "Cl and Mn_pv at 400 eV": 5.5, "Cl_h and Mn_sv_GW at 900 eV": -1.0}}, {"distance_Å": 1.4, "all_electrons_eV": 6.074, "VASP_eV": {"Cl and Mn at 400 eV": 6.722, "Cl and Mn_pv at 400 eV": 6.567, "Cl_h and Mn_sv_GW at 900 eV": 6.053}, "error_in_%": {"Cl and Mn at 400 eV": 10.7, "Cl and Mn_pv at 400 eV": 8.1, "Cl_h and Mn_sv_GW at 900 eV": -0.3}}, {"distance_Å": 1.5, "all_electrons_eV": 1.758, "VASP_eV": {"Cl and Mn at 400 eV": 2.236, "Cl and Mn_pv at 400 eV": 2.018, "Cl_h and Mn_sv_GW at 900 eV": 1.741}}, {"distance_Å": 1.6, "all_electrons_eV": -1.022, "VASP_eV": {"Cl and Mn at 400 eV": -0.74, "Cl and Mn_pv at 400 eV": -0.913, "Cl_h and Mn_sv_GW at 900 eV": -1.038}}, {"distance_Å": 1.8, "all_electrons_eV": -3.762, "VASP_eV": {"Cl and Mn at 400 eV": -3.696, "Cl and Mn_pv at 400 eV": -3.745, "Cl_h and Mn_sv_GW at 900 eV": -3.772}}, {"distance_Å": 2.0, "all_electrons_eV": -4.514, "VASP_eV": {"Cl and Mn at 400 eV": -4.502, "Cl and Mn_pv at 400 eV": -4.507, "Cl_h and Mn_sv_GW at 900 eV": -4.519}}]}, "notes_on_the_results": {"doubts": ["At 1.5, 1.6 Å a coupled-cluster amplitude is over 0.25, so one determinant describes the pair poorly, and MP2 and CCSD(T) are less sure there."]}, "run_times": ["a free atom's levels in PySCF, in r²SCAN and then Hartree–Fock, to choose its frozen core, 2 runs (1 atoms): 2 to 7 s each on 16 vCPUs (AMD EPYC).", "all-electron runs of a free atom in PySCF: a search of its configurations in r²SCAN, and then LDA, PBE0, ωB97M-V, Hartree–Fock, MP2 and CCSD(T), 2 runs (1 atoms): 9 to 37 s each on 16 vCPUs (AMD EPYC, Intel Xeon).", "all-electron runs of the pair at each distance in PySCF: a search of its configurations in r²SCAN, and then LDA, PBE0, ωB97M-V, Hartree–Fock, MP2 and CCSD(T) (2 atoms): 1,391 s on 16 vCPUs (AMD EPYC).", "a search of the pair's configurations, in all-electron Hartree–Fock in PySCF (2 atoms): 644 s on 16 vCPUs (AMD EPYC).", "all-electron runs of a free atom in PySCF, from each high-spin filling of its s and d orbitals: r²SCAN, LDA, PBE0, ωB97M-V, Hartree–Fock, MP2 and CCSD(T) (1 atoms): 79 s on 16 vCPUs (Intel Xeon).", "all-electron r²SCAN single points without spin in PySCF, of the pair and its atoms (2 atoms): 82 s on 16 vCPUs (AMD EPYC)."]}